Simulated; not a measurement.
{"subject": "Diffusion of B along the coincidence interface of Al(111) with Ti-terminated TiN(111)", "series": ["Solutes and the host's own atoms diffusing along the coincidence interface of Al(111) with Ti-terminated TiN(111), in which the moving element changes", "Diffusion of B along interfaces of Al (fcc), in which the liner or cap changes"], "method": "Plane-wave PAW r²SCAN, at a cutoff of 510 eV, with no spin–orbit coupling, zero-point energy, tunnelling or entropy. The periodic cell has 161 sites and one defect, 10.2 Å from its images. Its size is fixed, as are the atoms at its second interface, 13.9 Å away through the Al and 9.6 Å on the other side. The perfect crystal's cell has 108 sites, and meshes that are about as dense. A learned potential proposed the defect's forms and the hops between them, some of several atoms at once, from 4.5 Å into the Al, where heights are negative, to 1.0 Å beyond the interface. The guest wasn't tried on the sites of the TiN or inside that, where it may lie lower. An optimiser of ours then relaxed on r²SCAN's forces the forms that might be lowest, and the forms and saddles of the lowest routes, aiming at 0.03 eV/Å, on 4 k-points and with a Gaussian smearing of 0.25 eV. Those runs had no spin. Hops in which atoms pass from site to site in a ring round the cell were left out. Each relaxed hop was traced from end to end, in steps that move no atom by more than about 1 Å, so a short one may have no points but its ends and its top. No frequencies were calculated. Each energy is a single point on 28 k-points, with a search for lower electronic states, extrapolated from a smearing of 0.15 eV. There the program solves a few k-points and interpolates to the rest, and the search's trials take a coarser mesh. The other methods are such single points on r²SCAN's deciding structures, on 28 k-points, scaled to their own volume of Al: PBEsol (480 eV, lengths × 1.0048) and RPBE (480 eV, lengths × 1.0177). Lengths, charges and moments are r²SCAN's. A route is a chain of hops that carries B on without end, at least partly along the named direction, and its migration barrier is its highest point over that defect's lowest form. Each activation energy counts from the lowest state in its own cell, so where the interface binds the mover it can have a higher one than the crystal and still carry more. An activation energy adds the cost of forming that defect from the lowest state of B in the same cell, with the host's atoms taken from or given to the perfect crystal. B was made to travel only as an interstitial.", "known_errors": "In random cases without a gap, a second search, twice as hard and on another potential, changed the easiest direction's value by 0.03 eV on average (2% of the mean value), and by over 0.1 eV in 4 of 32, and the other direction's by 0.02 eV on average (1% of the mean value), and by over 0.1 eV in 3 of 32. In tests, mostly of metals' grain boundaries, a new search in a cell of about twice the area changed the easiest direction's value by 0.15 eV on average (8% of the mean value), and by over 0.1 eV in 7 of 12, and the other direction's by 0.13 eV on average (6% of the mean value), and by over 0.1 eV in 3 of 11. One ordered boundary or interface at 0 K isn't a real one, which is more disordered and has many routes.", "lab_check": "This sort missed its lab check, of activation energies along wires' interfaces. Differences between liners or caps were off by 0.39 eV, or 128% of their measured size. Real liners and caps are often amorphous, and ours are crystals.", "clean_interface": {"method": "r²SCAN", "surface_cells_of_wire_and_partner": [13, 12], "angle_between_their_shortest_lattice_vectors_deg": 16.1, "wire_strain_percent": 0, "partner_principal_strains_percent": [-1.7, -1.7], "wire_thickness_A": 13.9, "partner_thickness_A": 9.6, "wire_atoms_in_a_full_layer": 13, "wire_atoms_added_at_the_interface": -1, "wires_outer_layers": [{"atoms": 12, "spacing_from_the_partners_first_layer_A": 2.22}], "pairs_across_the_interface": {"Al-N": {"shortest_A": 3.73}, "Al-Ti": {"shortest_A": 2.75, "within_3.37_A": {"pairs_per_nm2": 40.1, "mean_A": 2.79}}}, "work_of_parting_one_layer_within_the_wire_J_m2": 1.79, "found_by": "learned potentials' searches over translations and the number of the wire's atoms, with the lowest forms relaxed in r²SCAN. The orientation and termination were chosen, and the interface was kept sharp."}, "in_the_perfect_crystal": [{"defect": "B on a site", "searched": {"PET-MAD": {"starts": 5, "forms": 1}, "r²SCAN": {"forms": 1}}, "forms": [{"form": "A", "B": {"neighbours_A": {"Al": [2.1, 2.1, 2.1, 2.1, 2.22]}, "next_atom_beyond_those_A": 3.39, "Voronoi_volume_A3": 13.4, "from_the_nearest_Al_site_A": 1.82}, "over_the_lowest_form_eV": {"r²SCAN": 0.0}}], "lowest_form_over_the_lowest_state_of_B_here_eV": {"r²SCAN": 0.62}}, {"defect": "B as an interstitial", "searched": {"PET-MAD": {"starts": 19, "forms": 1, "paths": 3}, "r²SCAN": {"forms": 1, "paths": 1}}, "forms": [{"form": "A", "B": {"neighbours_A": {"Al": [2.12, 2.12, 2.12, 2.12, 2.12, 2.12]}, "next_atom_beyond_those_A": 3.52, "Voronoi_volume_A3": 9.5}, "over_the_lowest_form_eV": {"r²SCAN": 0.0}}], "lowest_form_over_the_lowest_state_of_B_here_eV": {"r²SCAN": 0.0, "PBEsol": 0.0, "RPBE": 0.0}, "main_hops": [{"hop": 1, "between_forms": ["A", "A"], "atoms_that_move_A": [["B", 2.82]], "B_at_the_top": {"neighbours_A": {"Al": [1.97, 1.97, 2.31, 2.31, 2.31, 2.31]}, "next_atom_beyond_those_A": 3.18, "Voronoi_volume_A3": 10.5}, "top_over_its_two_ends_eV": {"r²SCAN": [1.02, 1.02]}, "top_over_the_lowest_form_eV": {"r²SCAN": 1.02}}], "lowest_route_in_any_direction": {"hops_in_a_repeat": 1, "repeat_A": 2.83, "highest_hop": 1, "migration_barrier_eV": {"r²SCAN": 1.02, "PBEsol": 0.89, "RPBE": 0.84}}}], "at_the_interface": [{"defect": "B on a site", "searched": {"PET-MAD": {"starts": 25, "forms": 8}, "r²SCAN": {"forms": 5}}, "forms": [{"form": "A", "B": {"height_A": -0.63, "neighbours_A": {"Al": [2.21, 2.47, 2.52, 2.57], "Ti": [2.26, 2.42, 2.65]}, "next_atom_beyond_those_A": 3.13, "Voronoi_volume_A3": 13.4, "from_the_nearest_Al_site_A": 0.65}, "over_the_lowest_form_eV": {"r²SCAN": 0.0}}, {"form": "B", "B": {"height_A": -0.63, "neighbours_A": {"Ti": [2.26, 2.3], "Al": [2.27, 2.28, 2.3]}, "next_atom_beyond_those_A": 2.99, "Voronoi_volume_A3": 14.0, "from_the_nearest_Al_site_A": 0.96}, "over_the_lowest_form_eV": {"r²SCAN": 0.08}}], "lowest_form_over_the_lowest_state_of_B_here_eV": {"r²SCAN": 0.83, "PBEsol": 0.92, "RPBE": 0.87}}, {"defect": "B as an interstitial", "searched": {"PET-MAD": {"starts": 127, "forms": 28, "paths": 333}, "r²SCAN": {"forms": 11, "paths": 9, "further_tops_looked_at": 4}}, "forms": [{"form": "A", "B": {"height_A": -2.14, "neighbours_A": {"Al": [2.12, 2.12, 2.17, 2.19, 2.19, 2.23]}, "next_atom_beyond_those_A": 3.19, "Voronoi_volume_A3": 10.4}, "over_the_lowest_form_eV": {"r²SCAN": 0.0}}, {"form": "B", "B": {"height_A": -2.29, "neighbours_A": {"Al": [2.13, 2.15, 2.17, 2.19, 2.21, 2.21]}, "next_atom_beyond_those_A": 3.43, "Voronoi_volume_A3": 11.0}, "over_the_lowest_form_eV": {"r²SCAN": 0.0}}, {"form": "C", "B": {"height_A": -2.27, "neighbours_A": {"Al": [2.11, 2.15, 2.15, 2.16, 2.27, 2.32]}, "next_atom_beyond_those_A": 3.22, "Voronoi_volume_A3": 11.0}, "over_the_lowest_form_eV": {"r²SCAN": 0.25}}, {"form": "D", "B": {"height_A": -2.44, "neighbours_A": {"Al": [2.08, 2.11, 2.12, 2.17, 2.19, 2.25]}, "next_atom_beyond_those_A": 3.26, "Voronoi_volume_A3": 10.5}, "over_the_lowest_form_eV": {"r²SCAN": 0.49}}, {"form": "E", "B": {"height_A": -2.27, "neighbours_A": {"Al": [2.08, 2.11, 2.18, 2.22, 2.27, 2.28]}, "next_atom_beyond_those_A": 3.34, "Voronoi_volume_A3": 11.0}, "atoms_between_sites": ["Al", "B"], "host_atoms_well_off_their_sites": 1, "over_the_lowest_form_eV": {"r²SCAN": 0.59}}, {"form": "F", "B": {"height_A": -2.14, "neighbours_A": {"Al": [2.05, 2.07, 2.2, 2.23, 2.25, 2.29]}, "next_atom_beyond_those_A": 3.2, "Voronoi_volume_A3": 10.5}, "over_the_lowest_form_eV": {"r²SCAN": 0.59}}, {"form": "G", "B": {"height_A": -2.53, "neighbours_A": {"Al": [2.1, 2.1, 2.11, 2.2, 2.2, 2.2]}, "next_atom_beyond_those_A": 3.38, "Voronoi_volume_A3": 10.1}, "over_the_lowest_form_eV": {"r²SCAN": 0.83}}], "lowest_form_over_the_lowest_state_of_B_here_eV": {"r²SCAN": 0.0, "PBEsol": 0.0, "RPBE": 0.0}, "main_hops": [{"hop": 1, "between_forms": ["F", "E"], "atoms_that_move_A": [["Al", 0.81]], "Al_at_the_top": {"height_A": -3.59, "neighbours_A": {"Al": [2.67, 2.77, 2.79, 2.8, 2.82, 2.82, 2.83, 2.85, 2.86, 2.91], "B": [2.85]}, "next_atom_beyond_those_A": 3.29, "Voronoi_volume_A3": 16.5}, "top_over_its_two_ends_eV": {"r²SCAN": [0.14, 0.15]}, "top_over_the_lowest_form_eV": {"r²SCAN": 0.73}}, {"hop": 2, "between_forms": ["D", "C"], "atoms_that_move_A": [["B", 1.71]], "B_at_the_top": {"height_A": -2.49, "neighbours_A": {"Al": [2.05, 2.08, 2.12, 2.14, 2.31, 2.39]}, "next_atom_beyond_those_A": 2.99, "Voronoi_volume_A3": 10.5}, "top_over_its_two_ends_eV": {"r²SCAN": [0.3, 0.54]}, "top_over_the_lowest_form_eV": {"r²SCAN": 0.79}}, {"hop": 3, "between_forms": ["F", "G"], "atoms_that_move_A": [["B", 1.57]], "B_at_the_top": {"height_A": -2.52, "neighbours_A": {"Al": [2.06, 2.1, 2.12, 2.17, 2.28]}, "next_atom_beyond_those_A": 2.76, "Voronoi_volume_A3": 10.7}, "top_over_its_two_ends_eV": {"r²SCAN": [0.43, 0.19]}, "top_over_the_lowest_form_eV": {"r²SCAN": 1.02}}, {"hop": 4, "between_forms": ["D", "E"], "atoms_that_move_A": [["B", 1.7]], "B_at_the_top": {"height_A": -2.39, "neighbours_A": {"Al": [2.03, 2.05, 2.16, 2.2, 2.42]}, "next_atom_beyond_those_A": 2.68, "Voronoi_volume_A3": 11.0}, "top_over_its_two_ends_eV": {"r²SCAN": [0.56, 0.46]}, "top_over_the_lowest_form_eV": {"r²SCAN": 1.04}}], "lowest_route_along_[-101]": {"hops_in_a_repeat": 10, "repeat_A": {"[-101]": 7.06, "[1-21]": 7.34}, "highest_hop": 4, "migration_barrier_eV": {"r²SCAN": 1.04, "PBEsol": 0.9, "RPBE": 0.87}}, "lowest_route_along_[1-21]": {"hops_in_a_repeat": 10, "repeat_A": {"[-101]": 7.06, "[1-21]": 7.34}, "highest_hop": 4, "migration_barrier_eV": {"r²SCAN": 1.04, "PBEsol": 0.9, "RPBE": 0.87}}}], "result": {"in the perfect crystal": {"carried_in_r²SCAN_by": "B as an interstitial", "activation_energy_eV": {"r²SCAN": 1.02, "PBEsol": 0.89, "RPBE": 0.84}}, "along [-101]": {"carried_in_r²SCAN_by": "B as an interstitial", "activation_energy_eV": {"r²SCAN": 1.04, "PBEsol": 0.9, "RPBE": 0.87}}, "along [1-21]": {"carried_in_r²SCAN_by": "B as an interstitial", "activation_energy_eV": {"r²SCAN": 1.04, "PBEsol": 0.9, "RPBE": 0.87}}, "segregation_energy_eV_negative_if_bound": {"r²SCAN": -0.96, "PBEsol": -0.84, "RPBE": -0.78}, "easiest_top_over_the_lowest_state_in_the_perfect_crystal_eV": {"r²SCAN": 0.08, "PBEsol": 0.06, "RPBE": 0.09}, "easiest_direction_less_the_perfect_crystal_eV": {"r²SCAN": 0.02, "PBEsol": 0.01, "RPBE": 0.03}, "agreement": "In r²SCAN, PBEsol and RPBE the difference is within 0.05 eV of zero.", "with_the_segregation_energy_counted": {"about": "That difference plus the segregation energy is the change in the activation energy of the flux of B, while it's dilute and in equilibrium with the perfect crystal. A strongly bound one soon fills its sites, and then gains less.", "easiest_direction_less_the_perfect_crystal_eV": {"r²SCAN": -0.94, "PBEsol": -0.83, "RPBE": -0.75}, "agreement": "The methods agree on the sign. In r²SCAN, PBEsol and RPBE that flux has a lower activation energy along the interface. They span 0.19 eV, or 20% of the largest."}, "log10_rates": {"about": "The common logarithm of (kT/h) exp(−E/kT), per second, with that activation energy as E. The prefactor is assumed, and entropies and correlation are left out, so it may be off by a few powers of ten.", "at_100_C": {"easiest direction": {"r²SCAN": -1.2, "PBEsol": 0.7, "RPBE": 1.1, "spread": 2.3}, "perfect crystal": {"r²SCAN": -0.9, "PBEsol": 0.9, "RPBE": 1.5, "spread": 2.4}}, "at_400_C": {"easiest direction": {"r²SCAN": 5.4, "PBEsol": 6.4, "RPBE": 6.6, "spread": 1.2}, "perfect crystal": {"r²SCAN": 5.5, "PBEsol": 6.5, "RPBE": 6.9, "spread": 1.4}}}}, "structures": {"of": "B as an interstitial, at the interface, relaxed in r²SCAN", "cell_A": [[9.8873, 2.4465, 0.0], [-7.0623, 7.3394, 0.0], [0.0, 0.0, 23.5013]], "interface_at_z_A": 11.75, "symbols": "Al Al Al Al Al Al Al Al Al Al Al Al Al N N N N N N N N N N N N Ti Ti Ti Ti Ti Ti Ti Ti Ti Ti Ti Ti Al Al Al Al Al Al Al Al Al Al Al Al Al Al Al Al Al Al Al Al Al Al Al Al Al Al Al Al Al Al Al Al Al Al Al Al Al Al Al Al Al Al Al Al Al Al Al Al Al Al Al Al Al Al Al Al Al Al Al Al Al Al Al Al Ti Ti Ti Ti Ti Ti Ti Ti Ti Ti Ti Ti N N N N N N N N N N N N Ti Ti Ti Ti Ti Ti Ti Ti Ti Ti Ti Ti N N N N N N N N N N N N Ti Ti Ti Ti Ti Ti Ti Ti Ti Ti Ti Ti B", "lowest_form_A": [[5.38, 4.9, 22.44], [3.92, 7.62, 22.59], [9.14, 2.45, 22.59], [-1.91, 2.46, 22.46], [-3.24, 4.95, 22.46], [-4.95, 7.61, 22.44], [0.88, 2.62, 22.44], [-0.42, 4.86, 22.46], [-1.95, 7.2, 22.44], [3.79, 2.46, 22.42], [2.73, 5.01, 22.44], [1.13, 7.11, 22.59], [6.52, 2.1, 22.44], [-0.23, 4.52, 18.96], [-3.74, 8.15, 19.0], [2.59, 3.69, 19.0], [1.87, 6.55, 19.01], [-0.93, 7.37, 18.99], [5.45, 2.89, 19.0], [4.73, 5.71, 18.99], [8.29, 2.08, 19.01], [-2.31, 2.47, 18.96], [-3.04, 5.29, 18.96], [-5.85, 6.09, 19.01], [0.51, 1.65, 18.99], [-0.65, 2.91, 20.14], [-4.19, 6.48, 20.17], [2.17, 2.04, 20.16], [1.37, 4.91, 20.17], [-1.44, 5.74, 20.14], [4.96, 1.28, 20.16], [4.23, 4.07, 20.16], [0.68, 7.84, 20.14], [7.12, 3.33, 20.17], [-3.5, 3.64, 20.14], [3.51, 6.87, 20.14], [-6.95, 7.36, 20.14], [6.58, 4.02, 1.27], [5.19, 6.51, 1.29], [-6.14, 6.55, 1.35], [-0.49, 1.61, 1.3], [-1.89, 4.06, 1.29], [-3.32, 6.53, 1.27], [2.35, 1.63, 1.29], [0.97, 4.05, 1.28], [-0.46, 6.48, 1.29], [5.16, 1.58, 1.28], [3.79, 4.04, 1.28], [2.41, 6.48, 1.35], [0.91, 8.9, 1.34], [-4.71, 5.66, 3.58], [0.93, 0.79, 3.61], [-0.49, 3.21, 3.59], [-1.9, 5.66, 3.58], [-3.31, 8.12, 3.59], [2.34, 3.21, 3.6], [0.92, 5.64, 3.6], [-0.5, 8.1, 3.6], [5.16, 3.2, 3.58], [3.76, 5.64, 3.6], [2.34, 8.1, 3.61], [7.97, 3.21, 3.59], [6.57, 5.65, 3.56], [-3.34, 4.82, 5.88], [-4.73, 7.28, 5.89], [0.91, 2.38, 5.92], [-0.52, 4.8, 5.91], [-1.92, 7.26, 5.91], [3.73, 2.37, 5.94], [2.32, 4.8, 5.9], [0.89, 7.25, 5.88], [6.53, 2.36, 5.9], [5.14, 4.8, 5.9], [3.74, 7.26, 5.87], [9.37, 2.36, 5.85], [-1.94, 2.37, 5.89], [-1.96, 3.98, 8.23], [-3.34, 6.44, 8.22], [2.32, 1.54, 8.2], [0.9, 3.95, 8.26], [-0.49, 6.4, 8.2], [5.12, 1.49, 8.28], [3.73, 4.01, 8.26], [2.35, 6.44, 8.12], [0.87, 8.84, 8.15], [6.48, 3.95, 8.19], [5.17, 6.47, 8.17], [-6.18, 6.48, 8.12], [-0.58, 1.48, 8.13], [-0.17, 4.78, 10.68], [-3.68, 8.13, 10.62], [2.54, 3.69, 10.67], [1.89, 6.63, 10.68], [-0.87, 7.48, 10.64], [5.41, 2.95, 10.62], [4.64, 5.71, 10.66], [-5.79, 6.06, 10.67], [8.31, 2.12, 10.69], [-2.46, 2.5, 10.63], [-3.02, 5.31, 10.67], [0.64, 1.51, 10.63], [-4.21, 6.57, 12.87], [-0.67, 2.9, 12.8], [-1.39, 5.76, 12.88], [4.97, 1.27, 12.85], [2.15, 2.07, 12.86], [1.45, 4.93, 12.88], [0.73, 7.79, 12.88], [4.27, 4.12, 12.87], [3.56, 6.97, 12.88], [0.03, 0.03, 12.87], [7.09, 3.3, 12.86], [-3.51, 3.71, 12.86], [-2.56, 6.98, 14.04], [0.96, 3.29, 14.02], [0.26, 6.15, 14.03], [6.62, 1.67, 14.03], [3.8, 2.48, 14.04], [3.09, 5.33, 14.04], [2.38, 8.19, 14.04], [5.91, 4.52, 14.03], [-4.68, 4.93, 14.04], [1.68, 0.44, 14.03], [-1.14, 1.27, 14.02], [-1.85, 4.11, 14.02], [-3.04, 5.33, 15.24], [0.5, 1.66, 15.23], [-0.21, 4.52, 15.24], [-0.92, 7.38, 15.25], [3.32, 0.85, 15.25], [2.62, 3.7, 15.25], [1.9, 6.56, 15.25], [5.44, 2.89, 15.25], [4.73, 5.74, 15.25], [-5.86, 6.14, 15.25], [8.27, 2.07, 15.24], [-2.32, 2.48, 15.23], [-1.39, 5.74, 16.5], [2.15, 2.06, 16.51], [1.43, 4.92, 16.51], [0.73, 7.78, 16.51], [4.97, 1.25, 16.51], [4.26, 4.1, 16.51], [3.55, 6.95, 16.51], [7.09, 3.29, 16.5], [-3.51, 3.69, 16.5], [-4.21, 6.54, 16.51], [0.03, 0.02, 16.51], [-0.68, 2.88, 16.5], [-1.86, 4.1, 17.76], [-5.38, 7.76, 17.78], [0.97, 3.28, 17.77], [0.26, 6.14, 17.78], [-2.56, 6.96, 17.78], [3.79, 2.47, 17.78], [3.07, 5.32, 17.78], [6.62, 1.66, 17.78], [5.9, 4.5, 17.78], [-4.69, 4.91, 17.78], [2.38, 8.18, 17.78], [-1.14, 1.24, 17.78], [-0.58, 2.99, 9.62]], "top_of_the_easiest_route_A": [[5.38, 4.9, 22.44], [3.92, 7.62, 22.59], [9.14, 2.45, 22.59], [-1.91, 2.46, 22.46], [-3.24, 4.95, 22.46], [-4.95, 7.61, 22.44], [0.88, 2.62, 22.44], [-0.42, 4.86, 22.46], [-1.95, 7.2, 22.44], [3.79, 2.46, 22.42], [2.73, 5.01, 22.44], [1.13, 7.11, 22.59], [6.52, 2.1, 22.44], [-0.23, 4.52, 18.96], [-3.74, 8.15, 19.0], [2.59, 3.69, 19.0], [1.87, 6.55, 19.01], [-0.93, 7.37, 18.99], [5.45, 2.89, 19.0], [4.73, 5.71, 18.99], [8.29, 2.08, 19.01], [-2.31, 2.47, 18.96], [-3.04, 5.29, 18.96], [-5.85, 6.09, 19.01], [0.51, 1.65, 18.99], [-0.65, 2.91, 20.14], [-4.19, 6.48, 20.17], [2.17, 2.04, 20.16], [1.37, 4.91, 20.17], [-1.44, 5.74, 20.14], [4.96, 1.28, 20.16], [4.23, 4.07, 20.16], [0.68, 7.84, 20.14], [7.12, 3.33, 20.17], [-3.5, 3.64, 20.14], [3.51, 6.87, 20.14], [-6.95, 7.36, 20.14], [6.75, 4.07, 1.26], [5.33, 6.57, 1.29], [-5.98, 6.6, 1.34], [-0.33, 1.65, 1.28], [-1.74, 4.09, 1.28], [-3.16, 6.56, 1.29], [2.51, 1.68, 1.28], [1.13, 4.11, 1.25], [-0.31, 6.52, 1.31], [5.32, 1.64, 1.28], [3.95, 4.1, 1.27], [2.56, 6.54, 1.34], [1.07, 8.95, 1.36], [-4.46, 5.74, 3.58], [1.2, 0.87, 3.58], [-0.23, 3.3, 3.56], [-1.65, 5.74, 3.58], [-3.04, 8.2, 3.56], [2.61, 3.32, 3.57], [1.18, 5.73, 3.6], [-0.24, 8.19, 3.61], [5.44, 3.32, 3.54], [4.01, 5.74, 3.6], [2.6, 8.19, 3.62], [8.24, 3.3, 3.58], [6.82, 5.74, 3.57], [-2.97, 4.94, 5.89], [-4.36, 7.38, 5.82], [1.28, 2.53, 5.84], [-0.15, 4.94, 5.9], [-1.55, 7.39, 5.89], [4.15, 2.56, 5.78], [2.68, 4.95, 5.93], [1.26, 7.37, 5.9], [6.93, 2.5, 5.9], [5.5, 4.95, 5.93], [4.1, 7.38, 5.9], [9.76, 2.51, 5.86], [-1.57, 2.52, 5.87], [-1.5, 4.08, 8.24], [-2.8, 6.54, 8.2], [3.03, 1.68, 7.92], [1.34, 4.05, 8.22], [0.01, 6.49, 8.25], [5.69, 1.6, 8.25], [4.18, 4.14, 8.29], [2.84, 6.6, 8.23], [1.42, 8.99, 8.13], [6.98, 4.07, 8.21], [5.61, 6.62, 8.24], [-5.63, 6.69, 8.13], [-0.11, 1.69, 8.1], [-0.26, 4.52, 10.64], [-3.78, 8.03, 10.61], [2.53, 3.61, 10.61], [1.76, 6.56, 10.66], [-1.0, 7.35, 10.63], [5.44, 2.94, 10.61], [4.58, 5.78, 10.62], [-5.97, 6.18, 10.7], [8.17, 2.04, 10.7], [-2.38, 2.56, 10.65], [-3.1, 5.31, 10.64], [0.22, 1.6, 10.84], [-4.26, 6.54, 12.88], [-0.74, 2.88, 12.9], [-1.43, 5.73, 12.87], [4.92, 1.25, 12.84], [2.09, 2.04, 12.9], [1.39, 4.89, 12.86], [0.68, 7.76, 12.88], [4.21, 4.09, 12.84], [3.5, 6.94, 12.87], [-0.04, 0.0, 12.93], [7.04, 3.29, 12.87], [-3.57, 3.69, 12.86], [-2.6, 6.95, 14.02], [0.93, 3.27, 14.04], [0.22, 6.13, 14.03], [6.57, 1.65, 14.03], [3.75, 2.46, 14.03], [3.04, 5.31, 14.03], [2.33, 8.16, 14.05], [5.86, 4.5, 14.03], [-4.73, 4.9, 14.03], [1.63, 0.41, 14.05], [-1.2, 1.24, 14.05], [-1.91, 4.1, 14.04], [-3.07, 5.32, 15.24], [0.46, 1.64, 15.26], [-0.24, 4.51, 15.25], [-0.95, 7.36, 15.24], [3.29, 0.83, 15.25], [2.58, 3.69, 15.25], [1.87, 6.54, 15.25], [5.4, 2.87, 15.24], [4.7, 5.72, 15.24], [-5.89, 6.12, 15.26], [8.23, 2.05, 15.26], [-2.36, 2.46, 15.25], [-1.41, 5.73, 16.5], [2.13, 2.05, 16.52], [1.41, 4.91, 16.51], [0.71, 7.77, 16.51], [4.95, 1.24, 16.51], [4.24, 4.09, 16.51], [3.53, 6.94, 16.52], [7.07, 3.28, 16.51], [-3.53, 3.68, 16.5], [-4.23, 6.54, 16.51], [0.01, 0.01, 16.52], [-0.7, 2.87, 16.51], [-1.87, 4.09, 17.77], [-5.39, 7.75, 17.78], [0.96, 3.27, 17.78], [0.25, 6.14, 17.78], [-2.57, 6.95, 17.78], [3.78, 2.46, 17.78], [3.06, 5.31, 17.78], [6.61, 1.66, 17.78], [5.89, 4.5, 17.77], [-4.7, 4.9, 17.78], [2.37, 8.17, 17.79], [-1.16, 1.24, 17.78], [1.62, 1.42, 9.36]]}, "run_times": ["search for forms and paths on the learned potential PET-MAD, 14 runs (108 to 162 atoms): 1 to 1,317 s each on 8 vCPUs (AMD EPYC 9755).", "search for forms and paths on the learned potential PET-MAD (162 atoms): 3,313 s on 16 vCPUs (Intel Xeon 6975P-C).", "force constants on the learned potential PET-MAD, from which DFT's optimiser starts, 9 runs (161 to 162 atoms): 82 to 419 s each on 8 vCPUs (AMD EPYC 9755).", "r²SCAN relaxations of forms, paths and saddles in the DFT code, 13 runs (161 to 162 atoms): 9 to 123 s each on one H100.", "r²SCAN single point, with a search for lower electronic states, in the DFT code, 16 runs (108 to 162 atoms): 14 to 56 s each on one H100.", "PBEsol stresses of the perfect crystal, for its lattice, in the DFT code (1 atoms): 4 s on 16 vCPUs (AMD EPYC).", "PBEsol single point, with a search for lower electronic states, in the DFT code, 8 runs (108 to 162 atoms): 13 to 33 s each on one H100.", "RPBE stresses of the perfect crystal, for its lattice, in the DFT code (1 atoms): 4 s on 16 vCPUs (AMD EPYC).", "RPBE single point, with a search for lower electronic states, in the DFT code, 8 runs (108 to 162 atoms): 13 to 27 s each on one H100.", "r²SCAN single point, with a search for lower electronic states, in the DFT code (161 atoms): 33 s on one H200.", "PBEsol single point, with a search for lower electronic states, in the DFT code (161 atoms): 21 s on one H200.", "RPBE single point, with a search for lower electronic states, in the DFT code (161 atoms): 19 s on one H200.", "r²SCAN relaxations of forms, paths and saddles in the DFT code, 3 runs (108 to 109 atoms): 118 to 338 s each on 8 vCPUs (AMD EPYC 9755).", "r²SCAN single point, with a search for lower electronic states, in the DFT code (108 atoms): 138 s on 8 vCPUs (AMD EPYC).", "PBEsol single point, with a search for lower electronic states, in the DFT code (108 atoms): 62 s on 8 vCPUs (AMD EPYC).", "RPBE single point, with a search for lower electronic states, in the DFT code (108 atoms): 65 s on 8 vCPUs (AMD EPYC)."]}